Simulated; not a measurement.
{"formula": "AlTaO4", "space_group": "I4_1/a", "property": "band gap", "method": {"name": "HSE06, without phonons or spin–orbit coupling, but for the values that name the coupling", "program": "dft"}, "notes": ["HSE06's band edges were sought on its k-mesh, at points where the ground state's bands lie at or near their edges, and where its own levels pointed to a narrower gap. So a place that symmetry doesn't fix is usually taken from those bands, and is only rough.", "The change that spin–orbit coupling makes to the gap is from HSE06 made self-consistent with it.", "Coordinates of k are in the reciprocal axes of the conventional cell."], "values": {"band_gap_eV": 5.29, "gap_type": "indirect", "valence_top_at": "Γ", "conduction_bottom_at": "near k = (0.01, 0, 0.84)", "least_direct_gap_eV": 5.33, "least_direct_gap_at": "near k = (0.01, 0, 0.84)", "band_gap_with_spin_orbit_eV": 5.28, "least_direct_gap_with_spin_orbit_eV": 5.33}, "structure": {"origin_choice": 2, "cell": {"a": 4.763, "c": 10.13}, "sites": [["Al", "4a", 0, 0.25, 0.125], ["Ta", "4b", 0, 0.25, 0.625], ["O", "16f", 0.1849, 0.0276, 0.7959]], "relaxed_in": "r²SCAN", "starting_structure": "a calculated one from the Open Quantum Materials Database"}, "ground_state": {"method": "r²SCAN", "program": "dft", "energy_above_hull_meV_per_atom": 58, "band_gap_eV": 4.14, "band_gap_with_spin_orbit_eV": 4.12, "magnetic_order": "none"}, "notes_on_the_results": {"notes": ["The remaining notes are on the crystal's structure and ground state.", "The crystal's relaxation began in space group C2/c with 12 atoms in the primitive cell, and ended within 0.03 Å of the higher symmetry of space group I4_1/a.", "The crystal lies 58 meV per atom above another structure of this formula, a measured one (COD 9004254) in space group Pbcn."], "on_the_method": {"known_error": "In our tests on 35 oxides of early transition metals to which it gave over 4 eV, HSE06's gap was always wider than the measured one, mostly an edge of absorption, by 1.0 eV on average."}}, "run_times": {"this_property": ["HSE06 single point with band energies, 2 runs (12 atoms): 8 s (32 k-points, bands at 1 k-point) and 10 s (45 k-points, bands at 6 k-points) on 16 vCPUs (AMD EPYC).", "HSE06+SOC single point with band energies (12 atoms, 32 k-points, bands at 1 k-point): 30 s on 16 vCPUs (AMD EPYC).", "Together these used 13 vCPU-minutes."]}}